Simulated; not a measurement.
{"formula": "Sc4Ir3Zn", "space_group": "R-3m", "property": "surface energy and work function", "of": {"face": "(1 0 -1 1)", "termination": "half a plane of Zn, with Sc at 0.49 Å beneath it as cut"}, "method": {"name": "r²SCAN on a slab", "program": "dft", "known_error": "In our r²SCAN tests, work functions were 0.2 eV too low on average and up to 0.7 (37 faces of 16 crystals), and five elements' mean surface energies within 21% of measurement; compounds' are untested."}, "notes": ["The surface stress is rough: in our test on one face of a metal, it went from 0.8 to 1.9 N/m with the mesh and the thickness.", "The cut leaves half of one plane on each side, and a face that ends in a whole plane can have very different values.", "The cut breaks 23.0 Sc–Ir (2.78 to 2.82 Å), 14.4 Sc–Sc (3.20 to 3.29 Å), 11.5 Sc–Zn (2.81 to 2.85 Å), 8.6 Ir–Zn (3.22 Å) and 5.8 Ir–Ir (3.25 Å) bonds per nm², for the two new faces together.", "The slab is bare and stoichiometric. A learned potential (PET-OMat) chose its cut and starting positions, from which r²SCAN relaxed it. A reconstruction may have been missed, and no other thickness was tried.", "The values leave out spin–orbit coupling."], "caution": "Some of these results are doubtful; see the notes after them.", "structure": {"cell": {"a": 4.565, "c": 22.512}, "sites": [["Sc", "6c", 0, 0, 0.1231], ["Sc", "6c", 0, 0, 0.3735], ["Ir", "3a", 0, 0, 0], ["Ir", "6c", 0, 0, 0.2489], ["Zn", "3b", 0, 0, 0.5]], "relaxed_in": "r²SCAN", "starting_structure": "a guess, made by putting other elements into another crystal's structure, and relaxing or resizing it with learned potentials", "slab": {"atoms": 48, "thickness_A": 11.7, "surface_cell": {"a": 7.95, "b": 9.13, "gamma": 73.3}}}, "values": {"surface_energy_J_per_m2": 1.73, "work_function_eV": 3.37, "tensile_surface_stress_averaged_over_directions_N_per_m": 1.0, "outer_atoms_move_out_from_slab_middle_A": {"Zn": 0.02}}, "ground_state": {"method": "r²SCAN", "program": "dft", "energy_above_hull_meV_per_atom": 0, "magnetic_order": "none"}, "notes_on_the_results": {"notes": ["Relaxing forms new Ir–Zn bonds of 2.66 Å in place of severed ones.", "It moves Zn atoms by up to 2.5 Å, so the values are of a face that has rearranged, and may no longer end as it was cut.", "Another cut of this face gives 1.75 J/m², as the mean of its two sides.", "The remaining notes are on the crystal's structure and ground state.", "Learned potentials relaxed some other structures of this formula and put them higher, and DFT didn't calculate them, so one may still be lower."]}, "run_times": {"this_property": ["The learned potential PET-OMat, first guess at the structure, which DFT may not use (8 atoms): 10 s on 4 vCPUs (AMD EPYC).", "The learned potential PET-OMat, screening and relaxations of candidate slabs, 3 runs (at most 112 atoms): from 41 s (1 face) to 3.8 min (15 faces) on 16 vCPUs, summing to 5.6 min.", "r²SCAN relaxation in a fixed cell, 7 runs (cell with vacuum): from 18 s (16 atoms, 64 k-points, 5 steps) to 6.1 min (48 atoms, 20 k-points, 7 steps) on 16 vCPUs (Intel Xeon), summing to 15 min.", "r²SCAN single point, 3 runs: from 78 s (16 atoms, 144 k-points, cell with vacuum) to 3.3 min (8 atoms, 1,428 k-points) on 4 vCPUs (Intel Xeon), summing to 6.3 min.", "r²SCAN single point, 10 runs: from 45 s (8 atoms, 1,512 k-points) to 6.2 min (48 atoms, 42 k-points, cell with vacuum) on 16 vCPUs (Intel Xeon), summing to 21 min.", "Together these used 12 vCPU-hours.", "These runs were for 7 cuts of its faces together."]}}